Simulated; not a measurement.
{"formula": "Zn3Ta2O8", "space_group": "C2/c", "property": "refractive index and optical absorption", "method": {"name": "r²SCAN by independent particles, moved to HSE06's gap, without excitons, local fields, phonons or spin–orbit coupling", "program": "dft", "known_error": "In our tests on 54 crystals with direct gaps over 1.2 eV, it missed the refractive index measured below the gap by 3% on average, while Abbe numbers were about a quarter too high, and absorption near the edge was often only half the measured."}, "notes": ["The onsets share the error of HSE06's gap. In our tests on 35 oxides of early transition metals to which it gave over 4 eV, HSE06's gap was always wider than the measured one, mostly an edge of absorption, by 1.0 eV on average.", "The remaining notes are on the crystal's structure and ground state.", "In a wide-gap oxide of Ti, V, Nb, Ta, Mo or W, the gap in r²SCAN is typically 0 to 15% below the measured edge of absorption, by our tests."], "values": {"refractive_index_at_long_wavelengths": 1.98, "electronic_permittivity": 3.94, "refractive_index_at_589_nm": 2.02, "refractive_index_at_589_nm_by_polarisation": {"at 44° from c": 2.01, "at 18° from a": 2.03, "along b": 2.04}, "birefringence_at_long_wavelengths": 0.028, "birefringence_at_589_nm": 0.029, "abbe_number": 36, "onset_of_direct_absorption_at_1_per_μm_eV": 5.62, "onset_above_band_gap_eV": 0.15, "onset_of_direct_absorption_at_10_per_μm_eV": 5.82, "direct_absorption_at_589_nm_per_μm": 0, "efficiency_of_an_ideal_solar_cell_0.5_μm_thick_by_direct_absorption_percent": 0.0}, "structure": {"cell": {"a": 8.865, "b": 8.411, "c": 9.504, "beta": 116.09}, "sites": [["Zn", "4e", 0, 0.2378, 0.25], ["Zn", "8f", 0.1579, 0.4778, 0.9954], ["Ta", "8f", 0.0813, 0.1424, 0.6272], ["O", "8f", 0.0401, 0.1014, 0.1045], ["O", "8f", 0.0547, 0.3639, 0.5905], ["O", "8f", 0.15, 0.1345, 0.8552], ["O", "8f", 0.1968, 0.3767, 0.3548]], "relaxed_in": "r²SCAN", "starting_structure": "a calculated one from the Materials Project"}, "ground_state": {"method": "r²SCAN", "program": "dft", "energy_above_hull_meV_per_atom": 0, "magnetic_order": "none"}, "notes_on_the_results": {"notes": ["Every transition is moved up by 1.20 eV, which makes the least direct gap 5.46 eV, as in HSE06. That is also its band gap.", "The transition across r²SCAN's least direct gap, at Γ, is forbidden or nearly so: its Kane energy 2|p|²/m is under 0.01 eV. The first transition at that point whose mean Kane energy is 1 eV or more lies 0.24 eV higher.", "Some polarisation reaches 1 per μm at 5.58 eV, and at 5.72 eV all of them do, a spread of 0.15 eV.", "Up to 12 eV, the mean ε₂, smoothed, has a peak of 7.3 at 7.1 eV."]}, "run_times": {"this_property": ["HSE06 single point with band energies (26 atoms, 18 k-points, bands at 2 k-points): 1.7 min on 16 vCPUs (AMD EPYC).", "r²SCAN single point with independent-particle optics, 2 runs (26 atoms, 75 k-points): 21 s (1 k-point for the optics, 63 empty bands) and 4.7 min (92 empty bands) on 16 vCPUs (AMD EPYC).", "Together these used 1.8 vCPU-hours."]}}